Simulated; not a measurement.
{"formula": "C12H8O14Sr2", "space_group": "P-1", "property": "band gap", "method": {"name": "HSE06, without phonons or spin–orbit coupling, but for the values that name the coupling", "program": "dft", "known_error": "In our tests on 150 semiconductors to which it gave 1 to 4 eV, HSE06 missed the measured gap by 0.3 eV on average, and was up to about 1 eV too narrow in ionic ones."}, "notes": ["Coordinates of k are in the reciprocal axes of the conventional cell."], "structure": {"cell": {"a": 7.002, "b": 7.718, "c": 7.965, "alpha": 99.12, "beta": 107.92, "gamma": 103.03}, "sites": [["Sr", "2i", 0.1628, 0.3507, 0.3682], ["H", "2i", 0.1208, 0.9075, 0.3912], ["H", "2i", 0.158, 0.6646, 0.1381], ["H", "2i", 0.385, 0.6879, 0.2752], ["H", "2i", 0.4414, 0.2899, 0.9362], ["C", "2i", 0.027, 0.9333, 0.0616], ["C", "2i", 0.291, 0.0291, 0.6392], ["C", "2i", 0.3515, 0.6638, 0.7122], ["C", "2i", 0.3948, 0.0065, 0.8232], ["C", "2i", 0.4246, 0.8401, 0.857], ["C", "2i", 0.4693, 0.1636, 0.9659], ["O", "2i", 0.0195, 0.7768, 0.9857], ["O", "2i", 0.0745, -0.0023, 0.2303], ["O", "2i", 0.1715, 0.5582, 0.6776], ["O", "2i", 0.1631, 0.8791, 0.5174], ["O", "2i", 0.2401, 0.6125, 0.2293], ["O", "2i", 0.3261, 0.1811, 0.6063], ["O", "2i", 0.4767, 0.629, 0.638]], "relaxed_in": "r²SCAN+rVV10", "starting_structure": "a measured one from the Crystallography Open Database"}, "values": {"band_gap_eV": 3.89, "gap_type": "indirect", "valence_top_at": "zone-boundary point k = (0, 0, 0.5)", "conduction_bottom_at": "zone-boundary point k = (0.5, 0, 0)", "least_direct_gap_eV": 3.92, "least_direct_gap_at": "zone-boundary point k = (0, 0, 0.5)", "band_gap_with_spin_orbit_eV": 3.89}, "ground_state": {"method": "r²SCAN+rVV10", "program": "dft", "energy_above_hull_meV_per_atom": 104, "band_gap_eV": 2.89, "magnetic_order": "none"}, "notes_on_the_results": {"notes": ["Spin–orbit coupling doesn't change the gap in r²SCAN on this structure, and so is taken not to change HSE06's."]}, "run_times": {"this_property": ["HSE06 single point with band energies (36 atoms, 36 k-points, bands at 6 k-points): 49 s on 32 vCPUs (AMD EPYC).", "r²SCAN single point, 2 runs (36 atoms): 9 s (36 k-points) and 15 s (96 k-points) on 16 vCPUs (AMD EPYC).", "r²SCAN single point with band energies, 2 runs (36 atoms, 36 k-points): 11 s (bands at 14 k-points) and 24 s (bands at 115 k-points) on 16 vCPUs (AMD EPYC).", "r²SCAN+SOC single point with band energies (36 atoms, 36 k-points, with a search for the band edges over many further k-points): 30 s on 16 vCPUs (AMD EPYC).", "Together these used 50 vCPU-minutes.", "Of these, the runs added for a study of the band edges with spin–orbit coupling (methods run: r²SCAN, r²SCAN+SOC) used 24 vCPU-minutes.", "A calculation may also rest on runs that weren't added for it."]}}